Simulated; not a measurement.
{"formula": "Sr2CaGeN", "space_group": "P4/mmm", "property": "Bader charges", "method": {"name": "r²SCAN+rVV10, with Bader's analysis of the density", "program": "our DFT code", "known_error": "In our tests on over 100 crystals, our DFT code's and VASP's mean charges of an element differed by 0.01 e in the median, and by about 0.3 e at most, in perchlorates, where our DFT code's match a calculation with all the electrons."}, "notes": ["A Bader charge is not an oxidation state: in a salt it's usually smaller, and in an alloy it also counts how the atoms share the space.", "Our own script averages the atoms' charges, and gives any maximum of the density on a bond between two like atoms of a non-metal or metalloid to those atoms.", "Electrons between the atoms, as in an electride, count as an atom's unless the density has a maximum there."], "caution": "The crystal's structure or ground state is in some doubt; see the notes after the results.", "structure": {"cell": {"a": 5.172, "c": 4.724}, "sites": [["Sr", "2e", 0, 0.5, 0.5], ["Ca", "1a", 0, 0, 0], ["Ge", "1c", 0.5, 0.5, 0], ["N", "1b", 0, 0, 0.5]], "relaxed_in": "r²SCAN+rVV10", "starting_structure": "a calculated one from the Alexandria database"}, "values": {"mean_charges_e": {"Sr": 1.34, "Ca": 1.36, "Ge": -2.05, "N": -1.99}, "mean_basin_volumes_Å3": {"Sr": 20.2, "Ca": 15.4, "Ge": 50.6, "N": 20.0}}, "ground_state": {"method": "r²SCAN+rVV10", "program": "our DFT code", "energy_above_hull_meV_per_atom": 64, "magnetic_order": "ferromagnetic", "kind_of_order_is_decided_in_this_method": false}, "notes_on_the_results": {"notes": ["The remaining notes are on the crystal's structure and ground state.", "The magnetic order is undecided, since a rougher run with opposed spins, which are slight within the atomic spheres, ended near or below parallel spins and wasn't followed up. DFT often gives a metal weak moments that the real one lacks, so this one's may not be real."]}, "run_times": {"this_property": ["Our DFT code, r²SCAN+rVV10 single point with Bader charges (5 atoms, 686 k-points, spin-polarised): 40 s on 4 vCPUs (AMD EPYC)."]}}